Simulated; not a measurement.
{"formula": "CaMgB12", "space_group": "P4/mmm", "property": "band gap", "method": {"name": "HSE06, without phonons or spin–orbit coupling, but for the values that name the coupling", "program": "dft", "known_error": "In our tests on 27 semiconductors to which it gave under 1 eV, HSE06 missed the measured gap by 0.2 eV on average."}, "values": {"band_gap_eV": 0.74, "gap_type": "direct", "valence_top_at": "Γ", "conduction_bottom_at": "Γ", "least_direct_gap_eV": 0.74, "band_gap_with_spin_orbit_eV": 0.74}, "structure": {"cell": {"a": 4.118, "c": 8.231}, "sites": [["Ca", "1a", 0, 0, 0], ["Mg", "1b", 0, 0, 0.5], ["B", "2h", 0.5, 0.5, 0.1016], ["B", "2h", 0.5, 0.5, 0.4001], ["B", "8t", 0.2015, 0.5, 0.2517]], "relaxed_in": "r²SCAN", "starting_structure": "a calculated one from the Alexandria database"}, "ground_state": {"method": "r²SCAN", "program": "dft", "energy_above_hull_meV_per_atom": 64, "band_gap_eV": 0.31, "magnetic_order": "none"}, "notes_on_the_results": {"notes": ["The valence bands are as high at X, to within 0.01 eV.", "Spin–orbit coupling doesn't change the gap in r²SCAN on this structure, and so is taken not to change HSE06's."]}, "run_times": {"this_property": ["HSE06 single point with band energies (14 atoms, 128 k-points, bands at 1 k-point): 11 s on 16 vCPUs (AMD EPYC).", "r²SCAN+SOC single point with band energies (14 atoms, 100 k-points, with a search for the band edges over many further k-points): 7 s on 16 vCPUs (AMD EPYC).", "Together these used 4.8 vCPU-minutes.", "Of these, the runs added for a study of the band edges with spin–orbit coupling (methods run: r²SCAN+SOC) used 1.9 vCPU-minutes.", "A calculation may also rest on runs that weren't added for it."]}}